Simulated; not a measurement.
{"what": "the Si 2p and N 1s XPS lines at a defect", "defect": "a vacancy of Si", "place": "3.8 Å into the Si from interface 2, Si(001) under Si₃N₄", "stack": "Si₃N₄ on Si(001)", "series": ["XPS lines: the Si vacancy in a stack of Si₃N₄ on Si(001), by its depth at interface 2, Si(001) under Si₃N₄"], "model": "The clean cell has 253 atoms and is 11.5 × 11.5 Å in the plane. It repeats 19 Å of Si and 10 Å of amorphous Si₃N₄, with no vacuum. In the plane the Si has r²SCAN's lattice constant (a = 5.444 Å). The film is one small network of about 2.9 g/cm³, which stands in for the glass. 12% of its atoms are H, which its band edges and permittivity leave out. The channel's atoms with one, two and three bonds to N number 1, 6 and 2 at interface 1, and 2, 5 and 3 at interface 2. The cell has one twofold N atom and one fourfold N atom. The cell is one of 48 networks that were annealed by switching bonds under a model of springs, with 18 H atoms on chosen sorts of site. The learned potential PET-MAD relaxed the lowest, and r²SCAN chose among eight for a low energy, a clean gap, a small field in the channel and a usual density. The cell was aged until 47 anneals and pushes with PET-MAD proposed nothing that r²SCAN put 0.01 eV lower. r²SCAN then relaxed its atoms and its period. A real interface has many local structures, and this is only one.", "method": "XPS binding energies by ΔSCF in VASP 6.6.1, with plane waves to 420 eV and PAW potentials, in the screened hybrid HSE06, the meta-GGA r²SCAN and the GGA PBEsol, each self-consistent. A binding energy is the total energy with one core electron taken from one atom, less the ground state's, with the atoms held. The valence electrons relax about the hole. The hole is spherical and has no spin, and the other core electrons are frozen, so there are no multiplets, spin–orbit splittings, satellites or widths. The structures were relaxed beforehand in our DFT code's HSE06. The runs have the one k-point (¼, ¼, ¼). The electron leaves the cell, and the hole's periodic images are removed by this study's own solution of Komsa and Pasquarello's model, with the layers' calculated optical permittivities. That leaves a lone hole at its nearest interface, with the thick layer on each side going on for ever, and with any layer of under 8.5 Å between them as it is. No layer has free carriers. The defect has the lowest form that a search found near its site, from starts that were built by rule or proposed by learned potentials. It's named as it was built, and its bonds show what it became. Only a few of the added and near atoms have a hole. Most near ones were picked for a bond to an added atom or for the largest change of their potential in our DFT code, so they aren't typical. Each charge has the spin that a search for lower electronic states found in our DFT code, and keeps it with the hole. Of the charges that stayed at the defect, those given are up to three that HSE06 has lowest as the Fermi level crosses the gap of Si, with the one at its top, and the neutral one of a bare O vacancy. None under −4 was tried, and those over +4 only for some impurities and added protons. The defect's own images are removed by that model too, with static permittivities, and its cell is lined up with the clean stack at the far atoms. The PAW files are H, N and Si_GW. VASP's warning from BRMIX comes once, as a charged cell's run starts from neutral atoms' densities, and is harmless there. Where mixing didn't settle, a run went on by direct minimisation, and any error from FEXCP is that first try's.", "known_errors": "Against measurements, this study's HSE06 values (r²SCAN's at metals) were off on average by 0.32 eV (28.4%) in 55 shifts of atoms at interfaces or defects (with the right sign in 50 of the 51 of 0.3 eV or more), 0.33 eV (12.1%) in 16 shifts between layers (with the right sign in 16 of the 16 of 0.3 eV or more) and 0.42 eV (42% of a typical shift of 1 eV) in 38 lines counted from another element's or from a metal's Fermi level. Our marks are 25% with nine right signs in ten for each of the first two groups, and 0.5 eV for the third. By those, the first misses. Without GeO₂'s values, whose miss led us to change Ge's PAW file, the first group was 0.29 eV (26.6%) off, and the first misses. 49 more measured values have no calculated one. A measured peak's assignment to a bonding is itself often inferred, and some were measured on another shell, as Ga's and Ge's 3d. Of the shifts in the first two groups, Si's 36 were 0.20 eV (10.8%) off. As a test of the frozen core, HSE06's shifts between gas molecules were set against all-electron ΔSCF in PySCF: Si 2p was, on average over 5 shifts, 0.26 eV (12%) too large; N 1s was, on average over 5 shifts, 0.07 eV (2%) off. In r²SCAN, a cell of twice the area moved six shifts in three clean stacks by up to 0.04 eV (4% of a shift of 1 eV), and a 4 × 4 mesh of k-points by up to 0.01. A shift between two layers includes this model's interface dipole. Its error can only be judged from the band offsets, which have the functional's own error too. In our DFT code's HSE06 its barrier for holes from Si into amorphous Si₃N₄, as a mean over its interfaces, is 0.43 eV (23%) under the median of 5 laboratories' measurements. Over this study's defects the size checks average 0.02, 0.03 and 0.07 eV at charges 0, ±1 and ±2 (about 9, 3 and 6% of the initial-state changes), though far-reaching forms have none. At ±3 and ±4, where few have one, the correction for the defect's images averages 0.4 eV (25%). No higher charge has one, so those are the least sure. ", "notes": ["With the defect in charge 0, Si13 lies 1.6 Å from its own site in the clean stack.", "With the defect in charge −1, Si13 lies 1.6 Å from its own site in the clean stack.", "An unpaired electron splits the lines of the atoms that it lies on, and the values are of the mean.", "No value is given where the ground state's electrons don't lie as in the state that was relaxed. That is so in HSE06, r²SCAN and PBEsol for Si13 in charge 0, N246 in charge 0 and Si31 in charge 0."], "conventions": "A shift is positive where the binding energy is higher, and counts from a layer's mean line in the clean stack: Si 2p from that of the Si and N 1s from that of the amorphous Si₃N₄. A mean line is that of the layer's regular inner atoms, with their mean initial state and the mean screening of up to three of them. A shift's initial-state part is that of the core's Kohn–Sham level in the ground state, and its final-state part is the rest, which comes from how the hole is screened. Each binding energy is calculated as a difference from the same line in a gas, and put on an absolute scale by the measured Si 2p at 107.3 eV in SiH₄ (as given in Ozaki, arXiv:1607.05544, 2016) and N 1s at 405.56 eV in NH₃ (as given in Huang, J. Chem. Theory Comput., 20, 7990, 2024). A shift uses no measured value. The valence edge of Si is its bulk's, at the layer's middle in the clean stack, in each functional's own bands, and a crystal's includes spin–orbit coupling. Its distance from this cell's last filled level is our DFT code's, with r²SCAN's for PBEsol. A measurement from the Fermi level is higher by that level's height over the edge. An IAO charge is an atom's charge in our DFT code's intrinsic atomic orbitals, in HSE06, without the hole. Atoms keep their numbers in the clean stack. A depth counts from the plane that divides two layers, which an interface's own atoms can lie on either side of. Both interfaces are Si(001) under Si₃N₄. Added atoms follow the last. A change is an atom's binding energy with the defect, less its own in the clean stack. Places in Å count from the defect's centre, with z across the layers. A size check is what a cell of twice the area, relaxed again, would add to a line's initial-state part, going by the potential at that atom in our DFT code's HSE06. The values don't include it.", "mean_lines_of_the_clean_stack": [{"line": "Si 2p", "layer": "Si", "inner_atoms": 81, "of_which_a_hole_counts_in_the_mean": 1, "shift_eV": "the zero", "Si 2p binding energy from the valence edge of Si, eV": {"HSE06": 99.15, "r²SCAN": 99.3, "PBEsol": 99.61}, "standard_deviation_of_their_initial_state_shifts_in_PBEsol_eV": 0.13, "slope_of_the_layer's_initial_state_shifts_along_z_in_PBEsol_eV_per_nm": 0.06, "part of the line that is screening by the other layers, in the continuum model, eV": 0.02}, {"line": "Si 2p", "layer": "amorphous Si₃N₄", "inner_atoms": 23, "of_which_a_hole_counts_in_the_mean": 3, "shift_eV": {"HSE06": 2.58, "r²SCAN": 2.67, "PBEsol": 2.37}, "Si 2p binding energy from the valence edge of Si, eV": {"HSE06": 101.73, "r²SCAN": 101.97, "PBEsol": 101.98}, "standard_deviation_of_their_initial_state_shifts_in_PBEsol_eV": 0.36, "slope_of_the_layer's_initial_state_shifts_along_z_in_PBEsol_eV_per_nm": -0.1, "part of the line that is screening by the other layers, in the continuum model, eV": -0.12}, {"line": "N 1s", "layer": "amorphous Si₃N₄", "inner_atoms": 18, "of_which_a_hole_counts_in_the_mean": 3, "shift_eV": "the zero", "N 1s binding energy from the valence edge of Si, eV": {"HSE06": 397.28, "r²SCAN": 397.53, "PBEsol": 397.8}, "standard_deviation_of_their_initial_state_shifts_in_PBEsol_eV": 0.38, "slope_of_the_layer's_initial_state_shifts_along_z_in_PBEsol_eV_per_nm": -0.1, "part of the line that is screening by the other layers, in the continuum model, eV": -0.11}], "the_same_atoms_in_the_clean_stack": [{"atom": "Si13", "place": "2.7 Å into the Si from interface 2", "bonds_angstrom": {"Si1": 2.286, "Si25": 2.317, "Si21": 2.36, "Si4": 2.367}, "iao_charge": -0.12, "Si 2p shift, eV": {"HSE06": -0.36, "r²SCAN": -0.36, "PBEsol": -0.33}, "parts_of_PBEsol's_shift_eV": {"initial_state": -0.42, "final_state": 0.09}}, {"atom": "N246", "place": "0.2 Å into the amorphous Si₃N₄ from interface 2", "bonds_angstrom": {"Si173": 1.718, "Si167": 1.789, "Si1": 1.806}, "bond_angles_degrees": [103, 117, 132], "iao_charge": -1.1, "N 1s shift, eV": {"HSE06": -0.41, "r²SCAN": -0.43, "PBEsol": -0.42}, "parts_of_PBEsol's_shift_eV": {"initial_state": 0.0, "final_state": -0.42}}, {"atom": "Si31", "place": "5.2 Å into the Si from interface 2", "bonds_angstrom": {"Si19": 2.369, "Si45": 2.369, "Si40": 2.377, "Si21": 2.384}, "iao_charge": 0.01, "Si 2p shift, eV": {"HSE06": 0.07, "r²SCAN": 0.07, "PBEsol": 0.07}, "parts_of_PBEsol's_shift_eV": {"initial_state": 0.07, "final_state": 0.0}}], "with_the_defect": [{"charge": "0", "net_spin_moment_mu_B": 0, "hirshfeld_spins_in_dft's_HSE06": {"Si28": 0.14, "Si31": -0.14}, "Fermi levels at which our DFT code's HSE06 has it lowest of the charges that stayed at the defect, in eV over the valence edge of Si where that layer comes nearest, in a gap of 1.13 eV": [0.0, 0.67], "place": "3.8 Å into the Si from interface 2", "new_bonds_angstrom": {"Si1–Si25": 2.52, "Si13–Si18": 2.56, "Si13–N246": 1.77}, "broken_bonds_angstrom": {"Si1–N246": 3.18, "Si13–Si25": 3.82}, "atoms_with_a_hole": [{"atom": "Si13", "which": "2.6 Å from the defect's centre", "place": "1.4 Å into the Si from interface 2", "bonds_angstrom": {"N246": 1.772, "Si1": 2.359, "Si4": 2.43, "Si18": 2.557}, "iao_charge": 0.34, "size_check_eV": -0.03}, {"atom": "N246", "which": "4.2 Å from the defect's centre", "place": "0.3 Å into the amorphous Si₃N₄ from interface 2", "bonds_angstrom": {"Si173": 1.718, "Si167": 1.746, "Si13": 1.772}, "bond_angles_degrees": [119, 120, 121], "iao_charge": -1.09, "size_check_eV": -0.02}, {"atom": "Si31", "which": "2.2 Å from the defect's centre", "place": "5.2 Å into the Si from interface 2", "bonds_angstrom": {"Si40": 2.344, "Si45": 2.354, "Si19": 2.434}, "bond_angles_degrees": [106, 107, 111], "iao_charge": -0.05, "size_check_eV": 0.14}], "near_atoms_angstrom": {"Si31": [0.02, -1.69, 1.46], "Si18": [-1.45, 0.19, -1.79], "Si28": [0.05, 1.89, 1.41], "Si13": [1.04, -0.05, -2.34], "Si27": [-3.41, 0.05, -0.1], "Si1": [2.75, 1.48, -1.78], "Si19": [-0.07, -3.63, -0.01], "Si43": [-1.84, 1.98, 2.78], "Si40": [1.89, -1.8, 2.87], "Si45": [-1.88, -1.86, 2.85], "Si20": [0.04, 3.91, 0.01], "Si37": [1.96, 1.95, 2.79], "Si25": [4.03, 0.26, 0.01], "Si9": [-2.0, -1.72, -3.12], "Si7": [-1.74, 2.39, -2.82], "Si4": [2.24, -2.14, -2.67], "N246": [1.0, 0.17, -4.09]}}, {"charge": "−1", "net_spin_moment_mu_B": 1, "hirshfeld_spins_in_dft's_HSE06": {"Si28": 0.27, "Si31": 0.25}, "Fermi levels at which our DFT code's HSE06 has it lowest of the charges that stayed at the defect, in eV over the valence edge of Si where that layer comes nearest, in a gap of 1.13 eV": [0.68, 1.13], "place": "3.8 Å into the Si from interface 2", "new_bonds_angstrom": {"Si1–Si25": 2.52, "Si13–Si18": 2.55, "Si13–N246": 1.78}, "broken_bonds_angstrom": {"Si1–N246": 3.19, "Si13–Si25": 3.81}, "atoms_with_a_hole": [{"atom": "Si13", "which": "2.5 Å from the defect's centre", "place": "1.5 Å into the Si from interface 2", "bonds_angstrom": {"N246": 1.779, "Si1": 2.361, "Si4": 2.427, "Si18": 2.547}, "iao_charge": 0.34, "Si 2p shift, eV": {"HSE06": 0.17, "r²SCAN": 0.17, "PBEsol": 0.15}, "parts_of_PBEsol's_shift_eV": {"initial_state": 0.06, "final_state": 0.09}, "change_eV": {"HSE06": 0.53, "r²SCAN": 0.53, "PBEsol": 0.48}, "parts_of_PBEsol's_change_eV": {"initial_state": 0.48, "final_state": 0.0}, "size_check_eV": -0.03}, {"atom": "N246", "which": "4.2 Å from the defect's centre", "place": "0.3 Å into the amorphous Si₃N₄ from interface 2", "bonds_angstrom": {"Si173": 1.716, "Si167": 1.743, "Si13": 1.779}, "bond_angles_degrees": [119, 120, 121], "iao_charge": -1.1, "N 1s shift, eV": {"HSE06": -0.85, "r²SCAN": -0.84, "PBEsol": -0.77}, "parts_of_PBEsol's_shift_eV": {"initial_state": -0.29, "final_state": -0.48}, "change_eV": {"HSE06": -0.44, "r²SCAN": -0.41, "PBEsol": -0.35}, "parts_of_PBEsol's_change_eV": {"initial_state": -0.29, "final_state": -0.06}, "size_check_eV": -0.02}, {"atom": "Si31", "which": "2.1 Å from the defect's centre", "place": "5.1 Å into the Si from interface 2", "bonds_angstrom": {"Si40": 2.355, "Si45": 2.367, "Si19": 2.413}, "bond_angles_degrees": [102, 103, 108], "iao_charge": -0.17, "Si 2p shift, eV": {"HSE06": -0.94, "r²SCAN": -0.94, "PBEsol": -0.78}, "parts_of_PBEsol's_shift_eV": {"initial_state": -0.42, "final_state": -0.36}, "change_eV": {"HSE06": -1.01, "r²SCAN": -1.0, "PBEsol": -0.85}, "parts_of_PBEsol's_change_eV": {"initial_state": -0.49, "final_state": -0.36}, "size_check_eV": 0.01}], "near_atoms_angstrom": {"Si31": [0.02, -1.62, 1.36], "Si28": [0.04, 1.84, 1.28], "Si18": [-1.43, 0.18, -1.77], "Si13": [1.04, -0.06, -2.33], "Si27": [-3.41, 0.04, -0.09], "Si1": [2.74, 1.48, -1.76], "Si19": [-0.07, -3.64, 0.04], "Si43": [-1.8, 1.98, 2.75], "Si40": [1.84, -1.81, 2.84], "Si45": [-1.83, -1.87, 2.82], "Si37": [1.91, 1.97, 2.76], "Si20": [0.03, 3.93, 0.05], "Si25": [4.03, 0.26, 0.02], "Si9": [-2.0, -1.72, -3.09], "Si7": [-1.73, 2.38, -2.8], "Si4": [2.24, -2.14, -2.66], "N246": [1.0, 0.17, -4.09]}, "PBEsol's initial-state changes of the near atoms' lines, with no hole, eV": {"Si31 2p": -0.49, "Si28 2p": -0.38, "Si18 2p": -0.04, "Si13 2p": 0.48, "Si27 2p": -0.01, "Si1 2p": -0.52, "Si19 2p": -0.21, "Si43 2p": -0.34, "Si40 2p": -0.31, "Si45 2p": -0.35, "Si37 2p": -0.26, "Si20 2p": -0.23, "Si25 2p": 0.13, "Si9 2p": -0.28, "Si7 2p": -0.3, "Si4 2p": -0.13, "N246 1s": -0.29}}], "agreement_of_the_functionals_on_the_changes": {"margin": 0.1, "all methods": {"on_each_atom's_sign": {"agree": 3, "disagree": 0}, "on_each_pair's_order": {"agree": 3, "disagree": 0}}, "r²SCAN against HSE06": {"on_each_atom's_sign": {"agree": 3, "disagree": 0}, "on_each_pair's_order": {"agree": 3, "disagree": 0}, "mean_difference": 0.0133, "mean_absolute_difference_as_percent_of_the_mean_size": 2.0, "mean_absolute_difference_in_changes_between_atoms_as_percent_of_their_mean_size": 1.9}, "PBEsol against HSE06": {"on_each_atom's_sign": {"agree": 3, "disagree": 0}, "on_each_pair's_order": {"agree": 3, "disagree": 0}, "mean_difference": 0.0667, "mean_absolute_difference_as_percent_of_the_mean_size": 15.2, "mean_absolute_difference_in_changes_between_atoms_as_percent_of_their_mean_size": 13.6}}, "median minutes for one hole on 32 CPUs, with each functional starting from the last one's orbitals": {"PBEsol": 3.1, "r²SCAN": 4.4, "HSE06": 16.8}, "run_times": ["single points of the ground state in VASP, in PBEsol, then r²SCAN, then HSE06, 3 runs (252 to 253 atoms): 1,359 to 3,816 s each on 32 vCPUs (AMD EPYC).", "single points with a core hole in VASP, in PBEsol, then r²SCAN, then HSE06, 16 runs (252 to 253 atoms): 947 to 4,191 s each on 32 vCPUs (AMD EPYC, Intel Xeon).", "single points with a core hole in VASP, in PBEsol, then r²SCAN, 2 runs (252 atoms): 453 to 748 s each on 32 vCPUs (Intel Xeon)."]}